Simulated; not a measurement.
{"formula": "Mg3Au2Zn", "space_group": "P4/mmm", "property": "plasma frequency and Fermi velocity", "method": {"name": "r²SCAN", "program": "The DFT code and BoltzTraP2 26.3.1", "known_error": "In our tests on 28 metals, its plasma frequencies missed the measured ones by 13% in the median and were mostly too high, most of all in the magnets Fe and FeSn, at 1.7 and 2.6 times the measured."}, "notes": ["BoltzTraP2 interpolated the bands from 462 irreducible k-points. The sums over the Fermi surface are at 300 K, without spin–orbit coupling. The plasma frequency is Drude's, unscreened. All electrons are taken to have one mean free path λ, which isn't calculated. Correlations that make electrons heavier are left out."], "caution": "The crystal's structure or ground state is in some doubt; see the notes after the results.", "values": {"plasma_frequency_eV": 7.79, "rms_fermi_velocity_1e5_m_per_s": 12.3, "resistivity_times_mean_free_path_1e-16_ohm_m2": 10.3, "lowest_plasma_frequency_eV": 7.2, "highest_plasma_frequency_eV": 8.07, "resistivity_times_mean_free_path_along_best_axis_1e-16_ohm_m2": 9.81, "resistivity_times_mean_free_path_along_worst_axis_1e-16_ohm_m2": 11.4}, "structure": {"cell": {"a": 3.312, "c": 9.543}, "sites": [["Mg", "1a", 0, 0, 0], ["Mg", "2g", 0, 0, 0.3302], ["Au", "2h", 0.5, 0.5, 0.1693], ["Zn", "1d", 0.5, 0.5, 0.5]], "relaxed_in": "r²SCAN", "starting_structure": "a calculated one from the Alexandria database"}, "ground_state": {"method": "r²SCAN", "program": "dft", "energy_above_hull_meV_per_atom": 36, "magnetic_order": "none"}, "notes_on_the_results": {"notes": ["The plasma frequency is 8.07 eV in the ab plane and 7.20 along c, with a root mean square of 7.79. On their own k-mesh, these sums have 0.27 states per eV and atom at the Fermi level.", "The resistivity times λ is 9.81 × 10⁻¹⁶ Ω m² in the ab plane and 11.4 along c, with a harmonic mean of 10.3.", "The remaining notes are on the crystal's structure and ground state.", "Another structure of this formula, one from Alexandria in space group Cmmm, lies 8 meV per atom below the crystal."]}, "run_times": {"this_property": ["r²SCAN single point with band energies, 4 runs (6 atoms, 432 k-points): from 10 s (bands at 84 k-points) to 27 s (bands at 320 k-points) on 4 vCPUs (AMD EPYC), summing to 73 s.", "r²SCAN single point with band energies (6 atoms, 432 k-points, bands at 462 k-points): 11 s on 16 vCPUs (Intel Xeon).", "BoltzTraP2, band interpolation and Boltzmann transport, 3 runs (6 atoms, 4 bands): from 7 s (462 irreducible k-points) to 11 s (84 irreducible k-points) on 4 vCPUs (AMD EPYC), summing to 28 s.", "Together these used 9.7 vCPU-minutes."]}}